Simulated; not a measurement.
{"formula": "IrPTe", "space_group": "P2_13", "property": "elastic stiffness", "method": {"name": "r²SCAN, from the stresses under strains of about 1% with the atoms relaxed, at 0 K", "program": "dft", "known_error": "In our tests of r²SCAN on semiconductors and insulators without moments, the bulk modulus was typically 6% from the measured one (167 crystals), and the shear modulus 4%, mostly too high (57)."}, "notes": ["The constants are the independent ones, in Voigt's notation.", "The first three moduli are a polycrystal's, as Hill's means of Reuss's and Voigt's bounds, and they give the sound speeds and the Debye temperature. The hydrostatic bulk modulus is a single crystal's, in the limit of zero pressure. The minimum conductivity is Cahill's estimate of what vibrations alone would carry in the same solid fully disordered, at high temperature, and isn't the crystal's.", "An elastically stable crystal can still have unstable vibrations.", "The values leave out spin–orbit coupling."], "caution": "The crystal's structure or ground state is in some doubt; see the notes after the results.", "values": {"bulk_modulus_GPa": 168, "shear_modulus_GPa": 114, "young_modulus_GPa": 278, "poisson_ratio": 0.22, "elastically_stable": true, "elastic_constants_GPa": {"C11": 364, "C12": 69.4, "C44": 95.2}, "density_g_per_cm3": 10.5, "hydrostatic_bulk_modulus_GPa": 168, "bulk_modulus_bounds_GPa": [168, 168], "shear_modulus_bounds_GPa": [111, 116], "universal_anisotropy_index": 0.23, "bulk_over_shear_modulus": 1.48, "young_moduli_along_x_y_z_GPa": [342, 342, 342], "linear_compressibilities_along_x_y_z_per_TPa": [1.99, 1.99, 1.99], "longitudinal_sound_speed_km_per_s": 5.53, "transverse_sound_speed_km_per_s": 3.3, "mean_sound_speed_km_per_s": 3.65, "debye_temperature_K": 410, "minimum_lattice_thermal_conductivity_W_per_m_K": 0.96}, "structure": {"cell": {"a": 6.063}, "sites": [["Ir", "4a", 0.2702, 0.2702, 0.2702], ["P", "4a", 0.8686, 0.8686, 0.8686], ["Te", "4a", 0.6295, 0.6295, 0.6295]], "relaxed_in": "r²SCAN", "starting_structure": "a calculated one from the Alexandria database"}, "ground_state": {"method": "r²SCAN", "program": "dft", "energy_above_hull_meV_per_atom": 7, "magnetic_order": "none"}, "notes_on_the_results": {"notes": ["The remaining notes are on the crystal's structure and ground state.", "Learned potentials relaxed some other structures of this formula and put them higher, and DFT didn't calculate them, so one may still be lower.", "Without spin–orbit coupling, a narrow gap in r²SCAN of a compound of Sb, Te, Hg or Tl can be too wide as well as too narrow."]}, "run_times": {"this_property": ["r²SCAN relaxation in a fixed cell for the elastic constants, 2 runs (12 atoms, 5×5×5 k-mesh, 4 steps): 19 to 20 s each on 16 vCPUs (AMD EPYC)."]}}